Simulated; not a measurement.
{"material": "P6₃/mmc Zr₃Al₃C₅(0001) on P6₃/mmc AuSn(0001)", "family": "joints between two conductors", "design": {"substrate": "AuSn", "film": "Zr3Al3C5", "fit": 1}, "method": "One abrupt interface between two stoichiometric slabs in vacuum, at 0 K, with the film strained to the substrate. Indices are on the axes of each space group's standard setting. Each crystal was relaxed beforehand in r²SCAN+rVV10 in VASP. The learned potential PET-MAD ranked its faces and endings, and with D3 chose the arrangement, and but for magnetic metals and some other magnets set the film's thinning and inner displacements and each slab's far face, which DFT holds as they are. r²SCAN+rVV10 in our DFT code (PAW, 480 eV, dipole correction) relaxed up to 6 Å on each side of the interface, and the same atoms of each slab alone, for up to three pairs of endings. The values are those of the pair with the highest work of separation less the cost of its two cuts, which is the potential's less what the bare slabs gain in DFT.", "check_against_measurements": {"summary": "The works were compared with published values for 30 pairs. The 6 pairs of solid elements, whose values rest on estimated surface energies, were 0.27 J/m² off (root mean square), but the 24 of a metal on a carbide, nitride or boride, mostly measured as liquid drops and then raised by 28% (the median by which the solid metals' calculated surface energies exceed their liquids' measured surface tensions), were 1.3 J/m² too high on average, and their differences hardly beat predicting none (1.15 against 1.26 J/m²). The work functions of 41 faces, nearly all of elements, were 0.31 eV off, and 0.11 eV too low on average. Works between other compounds, and the distance, are unchecked. About a fifth of the library was added after this comparison: most of its magnets, ordered alloys and semimetals, every crystal of over 24 atoms, and those with Pr, Nd or a noble gas.", "properties": {"work of separation": {"bar": "missed, with an error in a change of 1.18 J/m², against a bar of 0.45 and 1.44 for predicting no change", "least_change_taken_as_resolved": "1.45 J/m²"}, "contact potential": {"bar": "missed, with an error in a change of 0.41 eV, against a bar of 0.30 and 0.82 for predicting no change", "least_change_taken_as_resolved": "0.45 eV"}}}, "warnings": ["Nothing tests how far the two crystals would react in time, or whether this interface could be grown. Other faces, endings or oxygen contents can give very different values."], "caution": "Some of these results are doubtful; see the notes after them.", "substrate": {"formula": "AuSn", "space_group": "P6_3/mmc", "lattice_lengths_A": [4.334, 4.334, 5.586], "face": "(0001)", "cells_in_the_ending": 1, "outer_planes_before_relaxing": "Au, Sn at 1.4 Å, Au at 2.8 Å", "on_the_relaxed_bare_face": "each element's outermost atom lies at a depth of 0.0 Å for Au and 1.0 Å for Sn", "bare_work_function_eV": 4.34}, "film": {"formula": "Zr3Al3C5", "space_group": "P6_3/mmc", "lattice_lengths_A": [3.344, 3.344, 27.586], "face": "(0001)", "cells_in_the_ending": 1, "outer_planes_before_relaxing": "Al, C at 0.7 Å, Zr at 2.3 Å", "on_the_relaxed_bare_face": "each element's outermost atom lies at a depth of 0.0 Å for Al, 0.6 Å for C and 2.3 Å for Zr", "note": "The lattice lengths are the unstrained crystal's, and the bare levels the strained film's.", "bare_work_function_eV": 3.15}, "fit": "7 cells of Zr₃Al₃C₅(0001) on 4 of AuSn(0001), with [1-540] along [11-20], in 65.1 Å² and 117 atoms; the film is strained by −2.0% and −2.0% in the plane and +1.3% along its normal", "values": {"work_of_separation_J_per_m2": 2.21, "shortest_distance_across_A": 2.39, "contact_potential_eV": -1.19}, "standard_errors": {}, "definitions": {"work_of_separation_J_per_m2": "The energy to part the interface into two relaxed slabs, with the film still strained.", "shortest_distance_across_A": "The shortest distance between an atom of the substrate and one of the film.", "contact_potential_eV": "The film's work function less the substrate's, on the bare faces that join."}, "search": ["the learned potential PET-MAD, with D3's dispersion, relaxed 64 placings of 4 pairs of endings, and has a work of separation of 2.19 J/m² for this one", "AuSn ends, before relaxing and in one cell of its face, in Au, Sn at 1.4 Å, Au at 2.8 Å", "Zr₃Al₃C₅ ends, before relaxing and in one cell of its face, in Al, C at 0.7 Å, Zr at 2.3 Å"], "other_endings": ["in the same DFT with AuSn ending in Sn, Au at 1.4 Å, Sn at 2.8 Å, which ranks 0.27 J/m² behind: contact potential −1.20 eV and work of separation 1.96 J/m², with a bare work function of 4.35 eV for AuSn and Al–Au nearest across (its joined cell's furthest atom, of Au, moved 1.38 Å; less sure, for a rearranged joined cell)", "in the same DFT with Zr₃Al₃C₅ ending in AlC, Al at 2.0 Å, C at 2.7 Å, which ranks 1.17 J/m² behind: contact potential −0.13 eV and work of separation 1.05 J/m², with a bare work function of 4.21 eV for Zr₃Al₃C₅ and C–Au nearest across (its joined cell's furthest atom, of Au, moved 1.22 Å; less sure, for a rearranged joined cell and a rearranged bare slab)"], "bonding": "shortest distance across 2.39 Å (Al–Au, the film's atom first); contacts within 1.17 times their covalent radii and 0.7 Å of both atoms' shortest: Al–Au 10.8 per nm² at 2.39–2.64 Å", "structure": {"cell_A": [[8.669, 0.0, 0.0], [-4.334, 7.507, 0.0], [0.0, 0.0, 40.32]], "symbols": "Sn Au Sn Au Sn Au Sn Au Sn Au Sn Au Sn Au Sn Au Sn Au Sn Au Sn Au Sn Au Sn Au Sn Au Sn Au Sn Au Sn Au Sn Au Sn Au Sn Au Al C Al C Zr C Zr C Zr C Al Al C Al C Zr C Zr C Zr C Al Al C Al C Zr C Zr C Zr C Al Al C Al C Zr C Zr C Zr C Al Al C Al C Zr C Zr C Zr C Al Al C Al C Zr C Zr C Zr C Al Al C Al C Zr C Zr C Zr C Al", "substrate_atoms": 40, "positions_from_the_learned_potential_A": [[2.16, 1.25, 6.75], [8.66, 0.0, 7.93], [-0.0, 2.5, 9.38], [4.33, 7.51, 10.81], [2.17, 1.25, 12.22], [0.0, 0.0, 13.62], [0.09, 2.44, 14.99], [4.33, 7.41, 16.45], [2.12, 1.31, 17.82], [0.01, 0.23, 19.3], [-0.01, 5.0, 6.75], [6.5, 3.75, 7.93], [-2.17, 6.26, 9.38], [6.5, 3.75, 10.81], [0.0, 5.0, 12.22], [6.5, 3.75, 13.62], [-2.19, 6.22, 15.04], [-2.06, 3.6, 16.31], [-0.1, 5.08, 17.85], [6.31, 3.82, 18.95], [6.49, 1.25, 6.75], [4.33, 0.0, 7.93], [4.33, 2.5, 9.38], [-0.0, 7.51, 10.81], [6.5, 1.25, 12.22], [0.0, 7.51, 13.62], [4.32, 2.51, 15.04], [4.29, 0.01, 16.41], [6.45, 1.19, 17.9], [4.22, 0.11, 19.26], [4.33, 5.0, 6.75], [2.16, 3.75, 7.93], [2.16, 6.26, 9.38], [2.16, 3.75, 10.81], [4.33, 5.0, 12.22], [2.17, 3.75, 13.62], [2.16, 6.26, 15.05], [2.18, 3.81, 16.45], [4.03, 5.11, 18.24], [1.81, 3.72, 19.33], [6.92, 2.21, 33.57], [5.07, 2.57, 33.34], [5.07, 2.57, 31.37], [6.93, 2.21, 30.48], [5.69, 0.78, 29.04], [5.07, 2.57, 27.77], [6.93, 2.21, 26.35], [5.69, 0.78, 24.96], [5.07, 2.57, 23.64], [6.92, 2.19, 22.11], [5.66, 0.75, 21.32], [4.45, 4.35, 33.57], [2.59, 4.71, 33.34], [2.59, 4.71, 31.37], [4.45, 4.36, 30.48], [3.21, 2.92, 29.04], [2.59, 4.71, 27.77], [4.45, 4.36, 26.35], [3.22, 2.93, 24.97], [2.59, 4.71, 23.66], [4.44, 4.37, 22.13], [3.19, 2.96, 21.36], [3.83, 1.14, 33.57], [1.97, 1.49, 33.34], [1.97, 1.5, 31.37], [3.83, 1.14, 30.48], [-1.74, 7.21, 29.04], [1.97, 1.49, 27.77], [3.83, 1.14, 26.35], [-1.74, 7.21, 24.97], [1.97, 1.5, 23.64], [3.82, 1.18, 22.2], [-1.68, 7.23, 21.32], [1.97, 6.5, 33.57], [0.11, 6.86, 33.34], [0.12, 6.86, 31.37], [1.97, 6.5, 30.48], [0.74, 5.07, 29.04], [0.12, 6.86, 27.77], [1.98, 6.5, 26.35], [0.73, 5.07, 24.97], [0.12, 6.86, 23.66], [1.98, 6.5, 22.14], [0.76, 5.07, 21.31], [1.35, 3.28, 33.57], [-0.51, 3.64, 33.34], [-0.5, 3.64, 31.37], [1.36, 3.28, 30.48], [0.12, 1.85, 29.04], [-0.5, 3.64, 27.77], [1.35, 3.28, 26.35], [0.11, 1.85, 24.97], [-0.5, 3.64, 23.64], [1.33, 3.27, 22.23], [0.11, 1.83, 21.32], [0.73, 0.06, 33.57], [7.54, 0.42, 33.34], [7.55, 0.42, 31.37], [0.74, 0.07, 30.48], [3.83, 6.14, 29.04], [7.55, 0.42, 27.77], [0.74, 0.07, 26.35], [3.83, 6.14, 24.96], [7.55, 0.42, 23.65], [0.78, 0.06, 22.2], [3.82, 6.17, 21.33], [-1.12, 5.43, 33.57], [-2.98, 5.78, 33.34], [-2.98, 5.79, 31.37], [-1.12, 5.43, 30.48], [6.31, 4.0, 29.04], [-2.98, 5.78, 27.77], [-1.12, 5.43, 26.35], [6.31, 4.0, 24.96], [-2.98, 5.79, 23.64], [-1.11, 5.42, 22.11], [6.3, 4.0, 21.35]], "relaxed_positions_A": [[2.16, 1.25, 6.75], [8.66, 0.0, 7.93], [-0.0, 2.5, 9.38], [4.33, 7.51, 10.81], [2.17, 1.25, 12.22], [0.0, 0.0, 13.62], [-0.01, 2.49, 15.03], [4.3, 7.5, 16.45], [2.12, 1.32, 17.81], [-0.01, 0.16, 19.29], [-0.01, 5.0, 6.75], [6.5, 3.75, 7.93], [-2.17, 6.26, 9.38], [6.5, 3.75, 10.81], [0.0, 5.0, 12.22], [6.5, 3.75, 13.62], [-2.21, 6.29, 15.08], [-2.18, 3.74, 16.32], [-0.1, 5.1, 17.84], [6.37, 3.81, 18.98], [6.49, 1.25, 6.75], [4.33, 0.0, 7.93], [4.33, 2.5, 9.38], [-0.0, 7.51, 10.81], [6.5, 1.25, 12.22], [0.0, 7.51, 13.62], [4.25, 2.53, 15.09], [4.29, 0.05, 16.43], [6.46, 1.24, 17.88], [4.23, 0.09, 19.27], [4.33, 5.0, 6.75], [2.16, 3.75, 7.93], [2.16, 6.26, 9.38], [2.16, 3.75, 10.81], [4.33, 5.0, 12.22], [2.17, 3.75, 13.62], [2.12, 6.3, 15.13], [2.08, 3.81, 16.45], [4.13, 5.11, 18.06], [1.91, 3.79, 19.29], [6.93, 2.21, 33.56], [5.07, 2.57, 33.33], [5.08, 2.57, 31.36], [6.94, 2.21, 30.47], [5.7, 0.78, 29.03], [5.08, 2.57, 27.76], [6.94, 2.21, 26.35], [5.69, 0.78, 24.97], [5.08, 2.57, 23.64], [6.93, 2.17, 22.13], [5.66, 0.74, 21.32], [4.46, 4.36, 33.56], [2.6, 4.71, 33.33], [2.6, 4.72, 31.36], [4.46, 4.36, 30.47], [3.22, 2.93, 29.03], [2.6, 4.71, 27.76], [4.46, 4.35, 26.35], [3.22, 2.94, 24.98], [2.59, 4.71, 23.66], [4.44, 4.38, 22.14], [3.2, 2.98, 21.34], [3.84, 1.14, 33.56], [1.98, 1.5, 33.33], [1.98, 1.5, 31.36], [3.84, 1.14, 30.47], [-1.73, 7.22, 29.03], [1.98, 1.5, 27.76], [3.84, 1.14, 26.35], [-1.72, 7.21, 24.97], [1.98, 1.49, 23.63], [3.83, 1.18, 22.21], [-1.65, 7.21, 21.31], [1.98, 6.5, 33.56], [0.12, 6.86, 33.33], [0.12, 6.86, 31.36], [1.98, 6.5, 30.47], [0.74, 5.07, 29.03], [0.12, 6.86, 27.76], [1.98, 6.5, 26.35], [0.74, 5.06, 24.97], [0.13, 6.86, 23.67], [1.98, 6.49, 22.15], [0.78, 5.07, 21.3], [1.36, 3.28, 33.56], [-0.5, 3.64, 33.33], [-0.49, 3.64, 31.36], [1.36, 3.29, 30.47], [0.12, 1.85, 29.03], [-0.49, 3.64, 27.76], [1.36, 3.28, 26.35], [0.12, 1.85, 24.98], [-0.49, 3.63, 23.63], [1.33, 3.26, 22.22], [0.1, 1.8, 21.31], [0.74, 0.07, 33.56], [7.55, 0.42, 33.33], [7.56, 0.43, 31.36], [0.74, 0.07, 30.47], [3.84, 6.14, 29.03], [7.55, 0.42, 27.76], [0.75, 0.07, 26.35], [3.84, 6.14, 24.97], [7.56, 0.41, 23.66], [0.79, 0.06, 22.22], [3.83, 6.18, 21.33], [-1.12, 5.43, 33.56], [-2.97, 5.78, 33.33], [-2.97, 5.79, 31.36], [-1.11, 5.43, 30.47], [6.32, 4.0, 29.03], [-2.97, 5.79, 27.76], [-1.11, 5.43, 26.35], [6.31, 4.0, 24.97], [-2.97, 5.79, 23.63], [-1.08, 5.43, 22.14], [6.31, 4.0, 21.36]], "largest_force_eV_per_A": 0.042}, "notes_on_the_results": {"warnings": ["Zr₃Al₃C₅ has few states at its Fermi level, which its faces, strain or doping can therefore move, and it's calculated without spin–orbit coupling.", "Alone, the slab of AuSn has rearranged, moving an atom of Au by 2.9 Å. Its bare levels are that slab's, and the work is measured against it."]}, "run_times": ["structure search with the learned potential PET-MAD and D3 (117 atoms): 289 s on 16 vCPUs (AMD EPYC).", "r²SCAN+rVV10 relaxation of a slab in our DFT code, 7 runs (40 to 117 atoms): 39 to 396 s each on 16 vCPUs (AMD EPYC, Intel Xeon).", "r²SCAN+rVV10 single point of a slab in our DFT code, 3 runs (117 atoms): 374 to 403 s each on 60 vCPUs (AMD EPYC, Intel Xeon).", "r²SCAN+rVV10 single point of a slab in our DFT code, 4 runs (40 to 77 atoms): 190 to 316 s each on 16 vCPUs (Intel Xeon)."]}